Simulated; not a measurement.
{"formula": "BaGa4Se7", "space_group": "Pc", "property": "an insulator's quasiparticle gap, as photoemission measures it", "method": {"name": "G₀W₀, starting from the crystal as relaxed in r²SCAN+rVV10", "program": "dft", "settings": {"start": "r²SCAN"}, "as_run": ["G₀W₀ from r²SCAN, by the DFT code, on the structure that r²SCAN+rVV10 relaxed in the DFT code, with the screening's full dependence on frequency and without spin–orbit coupling or phonons."], "by_quantity": ["band gap, least direct gap: G₀W₀ from r²SCAN"], "in_general": "One step of many-body perturbation theory corrects a starting functional's band edges for screened exchange and correlation. Excitons, phonons and spin–orbit coupling, which usually lower absorption edges, are left out. Started from r²SCAN it averaged 0.1 eV above 24 simple solids' measured gaps, and started from HSE06 0.3, scattering by 0.2. From r²SCAN, shallow filled d levels left gaps too narrow, by 1.4 eV in CuCl and 0.5 in ZnO, probably partly because our basis is incomplete. The DFT code calculates the quasiparticle levels. Our own scripts extrapolate them in plane waves and k-points, interpolate the corrections onto the crystal's denser bands, and for heavy atoms may estimate spin–orbit coupling from its effect in r²SCAN."}, "notes": ["G₀W₀ from r²SCAN, by the DFT code, on the structure that r²SCAN+rVV10 relaxed in the DFT code, with the screening's full dependence on frequency and without spin–orbit coupling or phonons."], "values": {"band_gap_by_G₀W₀_from_r²SCAN_in_eV": 3.08, "least_direct_gap_by_G₀W₀_from_r²SCAN_in_eV": 3.08, "excess_of_the_least_direct_gap_over_the_band_gap_by_G₀W₀_from_r²SCAN_in_eV": 0}, "structure": {"cell": {"a": 7.648, "b": 6.523, "c": 14.711, "beta": 121.09}, "sites": [["Ba", "2a", 0, 0.1457, 0], ["Ga", "2a", 0.0737, 0.3431, 0.3194], ["Ga", "2a", 0.3287, 0.1359, 0.8219], ["Ga", "2a", 0.558, 0.3351, 0.3059], ["Ga", "2a", 0.5669, 0.4896, 0.0471], ["Se", "2a", 0.2387, 0.3928, 0.5048], ["Se", "2a", 0.2366, 0.481, 0.7373], ["Se", "2a", 0.4673, 0.0097, 0.2231], ["Se", "2a", 0.5622, 0.1339, 0.0082], ["Se", "2a", 0.7492, 0.4696, 0.7429], ["Se", "2a", 0.7826, 0.3514, 0.4929], ["Se", "2a", 0.9968, 0.0041, 0.7672]], "relaxed_in": "r²SCAN+rVV10", "starting_structure": "a measured one from the Crystallography Open Database"}, "notes_on_the_results": {"notes": ["Band gap by G₀W₀: 3.08 eV, direct, at Γ.", "In r²SCAN without rVV10, G₀W₀'s two edge states lie 2.14 eV apart. With bare exact exchange in place of r²SCAN's exchange and correlation they would lie 8.3 eV apart, so screening takes back 5.2 eV. The quasiparticles' weights Z are 0.78 at the top and 0.80 at the bottom.", "Convergence: 8 k-points, with the screening and the empty bands cut off at 100 eV, give an unconverged 3.00 eV. Extrapolating the mesh, from 4 and 8 points, changes that by +0.04 eV. Extrapolating the basis, by runs with harder PAW files and cutoffs of up to 260 eV on a coarser mesh, and by a remainder that is fitted to higher cutoffs in small cells, changes it by +0.03 eV. The numerical error is about ±0.06 eV, mostly from the basis.", "Spin–orbit coupling narrows r²SCAN's gap by 0.08 eV, and with its effect on each edge G₀W₀ would give about 3.00 eV."], "on_the_method": {"caveats": ["The numerical error is about ±0.06 eV, mostly from the basis."], "uncertainty_of_the_calculation": {"band gap": "0.06 eV"}}}, "run_times": {"this_calculation": ["G₀W₀@r²SCAN quasiparticle energies with their ground state, 2 runs (24 atoms): 46 s (2 k-points, 1,742 bands, 105 eV screening cutoff) and 56 s (4 k-points, 1,601 bands, 100 eV screening cutoff) on 16 vCPUs (AMD EPYC).", "G₀W₀@r²SCAN quasiparticle energies with their ground state, 3 runs (24 atoms): from 56 s (8 k-points, 1,601 bands, 100 eV screening cutoff) to 4.6 min (2 k-points, 6,189 bands, 260 eV screening cutoff) on 60 vCPUs (AMD EPYC), summing to 7.6 min.", "G₀W₀@r²SCAN quasiparticle energies with their ground state (24 atoms, 2 k-points, 1,601 bands, 100 eV screening cutoff): 58 s on 4 vCPUs (Intel Xeon).", "r²SCAN+rVV10 single point with band energies, 2 runs (24 atoms, 18 k-points, bands at 1 k-point): 25 to 42 s each on 4 vCPUs (Intel Xeon).", "r²SCAN single point (24 atoms, 18 k-points): 35 s on 4 vCPUs (Intel Xeon).", "r²SCAN single point (24 atoms, 64 k-points): 21 s on 16 vCPUs (AMD EPYC).", "r²SCAN single point with band energies, 2 runs (24 atoms, 18 k-points): 18 s (bands at 13 k-points) and 41 s (bands at 55 k-points) on 16 vCPUs (AMD EPYC).", "r²SCAN single point with band energies (24 atoms, 18 k-points, bands at 1 k-point): 25 s on 4 vCPUs (Intel Xeon).", "r²SCAN+SOC single point with band energies (24 atoms, 18 k-points, with a search for the band edges over many further k-points): 2.8 min on 16 vCPUs (Intel Xeon).", "Together these used 9.4 vCPU-hours."]}}